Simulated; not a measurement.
{"formula": "CrSn2F6", "space_group": "C2/c", "property": "electric field gradients and quadrupole couplings", "method": {"name": "r²SCAN+U+rVV10 (U = 1 eV on Cr)", "program": "dft", "known_error": "In our tests on 74 crystals, none a known magnet or with a U, 83 quadrupole couplings lay typically 10% from the measured ones, but small ones can be far off, and in four salts with nearly degenerate d orbitals Fe's Mössbauer splittings were mostly 1.6 to 3 times too large."}, "notes": ["The gradients are for atoms at rest. Vzz is the tensor's principal value of largest size. A coupling is the size of eQVzz/h, for the isotope's tabulated quadrupole moment Q (Stone, IAEA, INDC(NDS)-0833, 2021). A site's number counts its element's sites in the structure's order.", "Spin–orbit coupling is left out, which can move the gradients at and beside Sn. In our tests it moved some heavy elements' by next to nothing, and Bi's in Bi₂Se₃ by over half.", "The gradients are those of the magnetic state, whose order, uneven filling of the orbitals or slight distortion can give a site a gradient or an asymmetry that the structure's symmetry forbids. Where it makes a site's atoms differ, the largest is given. An NQR line leaves out the hyperfine field of that order, which would split it.", "The remaining notes are on the crystal's structure and ground state.", "In our tests on five chlorides and bromides, the gap in r²SCAN with a U was up to 1.5 eV too narrow. We have tested no fluoride, whose gap may be several eV too narrow.", "r²SCAN+U+rVV10 can choose the wrong magnetic order, or give one to a crystal that really has none."], "caution": "Some of these results are doubtful; see the notes after them.", "structure": {"cell": {"a": 9.343, "b": 11.368, "c": 5.104, "beta": 104.04}, "sites": [["Cr", "4e", 0, 0.0881, 0.25], ["Sn", "8f", 0.1514, 0.3778, 0.0975], ["F", "8f", 0.1121, 0.3264, 0.4668], ["F", "8f", 0.1288, 0.0616, 0.6109], ["F", "8f", 0.1439, 0.1913, 0.0618]], "relaxed_in": "r²SCAN+U+rVV10 (U = 1 eV on Cr)", "starting_structure": "a calculated one from the Alexandria database"}, "values": {"sites": {"Cr": {"Vzz_1e21_V_per_m2": 8.07, "asymmetry": 0.21, "Vzz_axis": "towards a neighbouring F", "isotope": "53Cr", "quadrupole_coupling_size_MHz": 29.3, "highest_NQR_line_MHz": 14.7}, "Sn": {"Vzz_1e21_V_per_m2": -21.2, "asymmetry": 0.31}, "F1": {"Vzz_1e21_V_per_m2": 7.22, "asymmetry": 0.45}, "F2": {"Vzz_1e21_V_per_m2": -6.95, "asymmetry": 0.84}, "F3": {"Vzz_1e21_V_per_m2": -7.28, "asymmetry": 0.66}}}, "ground_state": {"method": "r²SCAN+U+rVV10", "program": "dft", "energy_above_hull_meV_per_atom": 127, "magnetic_order": "ferromagnetic", "kind_of_order_is_decided_in_this_method": false}, "notes_on_the_results": {"notes": ["By Löwdin's projections, Cr's d orbitals hold 4.39 electrons, and dxy + dx²−y² − (dxz + dyz)/2 − dz² is +0.73, with z along the axis of Vzz. These counts move charge from anions to cations, so they compare only between sites with like neighbours, and to about 0.03 electron. A positive imbalance makes Vzz more positive, but uneven p orbitals, which aren't counted, often outweigh it.", "Where the asymmetry is near 1, Vzz's sign and axis say little.", "The remaining notes are on the crystal's structure and ground state.", "The crystal's relaxation moved far from the starting structure.", "The crystal's strongest bonds, judged by their lengths, formed chains before its relaxation, and now form a three-dimensional network.", "The magnetic order is undecided, since the lowest states are too close to rank with confidence.", "The gap depends on the order: in r²SCAN+U+rVV10 and on the same k-points, another state, with opposed spins and no net moment, has a gap that is 0.06 eV wider.", "The electrons with a U may settle in several states, and this is the lowest that a search found in this cell."]}, "run_times": {"this_property": ["r²SCAN+U+rVV10 single point with electric field gradients (18 atoms, 144 k-points, spin-polarised): 35 s on 16 vCPUs (AMD EPYC).", "r²SCAN+U+rVV10 single point (18 atoms, 144 k-points, spin-polarised): 38 s on 16 vCPUs (AMD EPYC).", "Together these used 19 vCPU-minutes."]}}